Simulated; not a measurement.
{"material": "amorphous N₅₅Si₄₅ at 3.016 g/cm³", "nominal_atomic_percent": {"N": 55.0, "Si": 45.0}, "how_its_cells_were_made": "Learned potentials (NEPs) cooled 6 melts of about 100 atoms (starting temperature 4800 to 5700 K) at 130 to 160 K/ps, at the stated density. Of several coolings of each, the amorphous one of lowest energy was annealed by the learned potential PET-MAD. The amorphous ones were 6 from NEP89. VASP, in r²SCAN+rVV10 without spin, then relaxed each glass's atoms at 0 K. Springs hindered gas molecules from forming while it was hot. The density is an input. So fast a quench leaves far more dangling bonds than a real film has, and the composition may really crystallise or unmix.", "cell": "Number 1 of 6. One cell's values scatter about the glass's.", "atoms_in_the_cell": {"N": 54, "Si": 44}, "structure": {"method": "A learned potential's quench, last relaxed in r²SCAN+rVV10 by our DFT code.", "cubic_cell_side_angstrom": 10.313, "positions_angstrom": {"N": [[0.21, 7.86, 6.74], [7.83, 5.95, 8.33], [6.06, 5.65, 0.34], [1.7, 1.67, 1.51], [8.77, 5.85, 0.49], [9.17, 10.29, 7.56], [8.3, 8.98, 5.2], [2.84, 1.45, 4.21], [4.24, 4.02, 8.19], [9.34, 3.81, 6.13], [1.17, 8.55, 1.41], [0.06, 7.64, 4.01], [6.25, 9.8, 3.61], [5.0, 10.0, 9.25], [7.07, 3.47, 7.27], [0.16, 2.45, 4.0], [6.31, 0.39, 6.47], [5.86, 1.9, 3.69], [3.95, 6.26, 4.14], [5.49, 5.97, 6.74], [7.86, 3.51, 1.53], [3.07, 5.28, 0.05], [0.81, 0.09, 5.69], [9.19, 5.33, 3.26], [8.2, 1.45, 5.0], [1.36, 9.06, 8.56], [3.75, 8.21, 6.3], [9.53, 9.77, 10.26], [1.63, 2.96, 6.45], [0.81, 1.68, 9.0], [10.05, 4.37, 8.51], [8.26, 6.4, 5.74], [0.51, 6.94, 9.49], [6.82, 8.36, 7.53], [8.57, 8.69, 2.32], [1.25, 5.07, 4.76], [3.71, 1.13, 6.92], [4.69, 7.31, 9.01], [7.26, 0.59, 1.32], [5.45, 4.55, 2.59], [4.49, 3.52, 5.43], [7.05, 4.16, 4.67], [2.86, 3.77, 2.63], [2.57, 6.23, 7.72], [5.83, 2.93, 10.18], [2.81, 8.9, 3.63], [8.42, 1.94, 9.59], [4.27, 7.23, 1.66], [0.28, 0.1, 3.28], [0.41, 4.4, 0.9], [6.7, 6.9, 3.53], [1.75, 6.04, 2.51], [4.33, 1.0, 1.69], [7.1, 8.19, 10.24]], "Si": [[9.12, 4.68, 1.68], [10.26, 8.77, 2.68], [10.16, 5.43, 9.89], [8.37, 1.94, 1.04], [4.47, 6.37, 0.14], [7.76, 5.66, 4.24], [7.67, 9.66, 6.76], [2.04, 4.78, 1.38], [0.21, 1.7, 2.36], [0.42, 6.04, 3.58], [0.55, 8.61, 10.08], [5.3, 4.26, 6.86], [5.17, 6.28, 2.87], [3.53, 7.81, 4.76], [7.04, 6.72, 7.02], [6.26, 4.1, 1.07], [3.79, 10.25, 0.26], [0.54, 3.6, 5.28], [9.56, 0.79, 9.06], [5.89, 8.57, 9.04], [3.19, 2.24, 5.85], [0.42, 9.56, 7.15], [2.67, 5.13, 3.74], [5.88, 0.74, 2.4], [6.55, 0.74, 4.82], [4.33, 2.62, 9.27], [8.63, 4.55, 7.59], [7.41, 8.55, 3.65], [5.08, 0.89, 7.85], [2.94, 8.48, 1.82], [2.21, 1.58, 10.09], [3.07, 2.0, 2.56], [2.78, 4.77, 8.69], [1.93, 10.31, 4.32], [1.28, 7.35, 8.0], [9.86, 0.95, 4.73], [9.44, 7.68, 5.47], [5.58, 3.55, 4.03], [8.04, 9.37, 0.82], [1.1, 3.24, 8.14], [4.13, 6.96, 7.37], [7.92, 3.05, 5.66], [6.82, 2.18, 8.88], [7.43, 6.45, 9.99]]}}, "density": {"method": "It's an input.", "g_per_cm3": 3.02}, "pressure": {"method": "The static pressure at that density, in r²SCAN+rVV10 by our DFT code.", "known_error": "It was within 1.5 GPa of VASP's in 19 films. It depends on the quench, and isn't a prediction of a deposited film's stress.", "gpa": -6.1}, "thermal_conductivity": {"method": "Calculated by the harmonic theory of Allen and Feldman, in r²SCAN+rVV10 without spin, by our plane-wave PAW DFT code. That relaxed the cell's atoms again at its volume, to 0.003 eV/Å, and found its force constants by perturbation theory, at 500 eV and the k-point (¼, ¼, ¼). They were interpolated to 4×4×4 wavevectors, with the long-ranged forces of the Born charges. A mode's diffusivity sums its couplings to the others by the heat flux, and we gave that sum's delta function a Gaussian's standard deviation of 1.8 meV, which is four spacings of the lower half of the modes. The modes have Bose–Einstein statistics, and the structure is frozen at every temperature. Anharmonicity, the long free paths of sound waves, any electrons' heat and a film's interfaces are left out.", "known_error": "It failed its check, and can read far too low. For 17 films of silicon nitride, silicon and carbon at room temperature, it gave a median 0.7 of the measured value, and 0.4 to 1.0 for eight in ten. It told them apart no better than one constant does. Hydrogenated silicon came out at a third of the measured value, and a bulk diamond-like carbon at under a tenth. Three carbon films read 0.8 to 1.5 at room temperature, and 0.4 to 0.9 at 100 K.", "cautions": ["Some of these results are doubtful; see the notes after them."], "at_300_k_w_per_m_k": 1.45, "along_x_y_and_z_at_300_k_w_per_m_k": [1.46, 1.39, 1.5], "by_temperature_w_per_m_k": {"100 K": 0.525, "150 K": 0.862, "200 K": 1.12, "250 K": 1.31, "300 K": 1.45, "400 K": 1.64, "500 K": 1.74, "600 K": 1.81}, "notes_on_the_results": {"cautions": ["In this cell, halving or doubling the Gaussian changes the value at 100 K by 21%."]}}, "dielectric_response": {"method": "Perturbation theory in r²SCAN+rVV10 by our DFT code, on a shifted 2×2×2 mesh, with the ions' part from the harmonic modes at Γ. One soft mode can dominate that part in a cell.", "known_error": "These weren't checked against measurements, and defect levels in a quenched cell's gap can inflate them. In 16 cells the electronic constant was a median 7% above that of a method in VASP, and the static one 11%.", "electronic_dielectric_constant": 5.02, "static_dielectric_constant": 9.96, "mean_born_charges_e": {"N": -2.59, "Si": 3.18}}, "run_times": ["r²SCAN+rVV10 relaxation, perturbation theory with a field and Allen–Feldman sums in our DFT code (98 atoms): 582 s on 16 vCPUs (AMD EPYC)."]}